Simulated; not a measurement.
{"formula": "Bi14O16(SO2)(SO4)4", "space_group": "C2", "property": "Bader charges", "method": {"name": "r²SCAN, with Bader's analysis of the density", "program": "our DFT code", "known_error": "In our tests on over 100 crystals, our DFT code's and VASP's mean charges of an element differed by 0.01 e in the median, and by about 0.3 e at most, in perchlorates, where our DFT code's match a calculation with all the electrons."}, "notes": ["Sites are numbered by element in the order of the structure's list, and are given only where an element's atoms differ by 0.05 e or more.", "A Bader charge is not an oxidation state: in a salt it's usually smaller, and in an alloy it also counts how the atoms share the space.", "Our own script averages the atoms' charges, and gives any maximum of the density on a bond between two like atoms of a non-metal or metalloid to those atoms.", "The values leave out spin–orbit coupling.", "The remaining notes are on the crystal's structure and ground state.", "The gap in r²SCAN is typically 20 to 30% too narrow, by our tests.", "With spin–orbit coupling a gap in r²SCAN is usually too narrow, so it needn't be nearer the real one than the gap without."], "caution": "The crystal's structure or ground state is in some doubt; see the notes after the results.", "values": {"mean_charges_e": {"Bi": 1.98, "S": 3.49, "O": -1.33}, "charges_of_unlike_sites_e": {"Bi1": 1.87, "Bi2": 2.02, "Bi3": 1.93, "Bi4": 2.02, "Bi5": 1.96, "Bi6": 2.0, "Bi7": 2.03, "S1": 1.3, "S2": 4.04, "S3": 4.04, "O1": -1.43, "O2": -1.44, "O3": -1.31, "O4": -1.22, "O5": -1.22, "O6": -1.43, "O7": -1.44, "O8": -1.23, "O9": -1.23, "O10": -1.43, "O11": -1.44, "O12": -1.43, "O13": -1.39, "O14": -1.22, "O15": -1.23, "O16": -1.24, "O17": -1.22}, "mean_basin_volumes_Å3": {"Bi": 20.1, "S": 6.3, "O": 14.8}}, "structure": {"cell": {"a": 21.982, "b": 5.696, "c": 14.94, "beta": 119.12}, "sites": [["Bi", "4c", 0.0084, 0, 0.2019], ["Bi", "4c", 0.0377, 0.5003, 0.3887], ["Bi", "4c", 0.1345, -0.0134, 0.0758], ["Bi", "4c", 0.1459, 0.4237, 0.2573], ["Bi", "4c", 0.1828, 0.9006, 0.4671], ["Bi", "4c", 0.2103, 0.4639, 0.6511], ["Bi", "4c", 0.239, 0.0021, 0.8634], ["S", "2a", 0, 0.7089, 0], ["S", "4c", 0.0922, 0.0084, 0.6221], ["S", "4c", 0.14, 0.51, 0.8852], ["O", "4c", 0.0642, 0.5459, 0.8237], ["O", "4c", 0.0607, 1.079, 0.685], ["O", "4c", 0.065, 0.5538, 0.0659], ["O", "4c", 0.0698, 0.2639, 0.3119], ["O", "4c", 0.0704, 0.7664, 0.3171], ["O", "4c", 0.0719, 0.772, 0.5802], ["O", "4c", 0.0798, 0.1845, 0.5423], ["O", "4c", 0.0972, 0.0662, 0.1805], ["O", "4c", 0.1475, 0.5447, 0.4857], ["O", "4c", 0.1703, 0.6885, 0.971], ["O", "4c", 0.1566, 0.2745, 0.9345], ["O", "4c", 0.1752, 0.5415, 0.8237], ["O", "4c", 0.1718, 0.0075, 0.6895], ["O", "4c", 0.2093, 0.7534, 0.1821], ["O", "4c", 0.2026, 0.2628, 0.1725], ["O", "4c", 0.2298, 0.2216, 0.3831], ["O", "4c", 0.2332, 0.7292, 0.395]], "relaxed_in": "r²SCAN", "starting_structure": "a calculated one from the Open Quantum Materials Database"}, "ground_state": {"method": "r²SCAN", "program": "our DFT code", "energy_above_hull_meV_per_atom": 31, "magnetic_order": "none"}, "notes_on_the_results": {"notes": ["The remaining notes are on the crystal's structure and ground state.", "The crystal's relaxation moved far from the starting structure.", "The ground state's band edges weren't searched for again with spin–orbit coupling, so its gap with that may be too wide."]}, "run_times": {"this_property": ["Our DFT code, r²SCAN single point with Bader charges (53 atoms, 54 k-points): 66 s on 16 vCPUs (Intel Xeon)."]}}